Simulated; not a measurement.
{"subject": "A step of wet etching: the Si–N bond of Si(OH)₃–NHSiH₃, attacked in water by water, helped by H₃PO₄, with 3 further water molecules", "context": "The cluster is a free molecule that stands for one site of silicon nitride, with no lattice to hold it. The etchant is met in hot phosphoric acid. Clusters and etchants are crossed systematically, so this needn't be a workable etch, and one step's rate isn't a film's etch rate.", "cluster_smiles": "O[Si:1](O)(O)[NH:2][SiH3]", "etchant_smiles": "[OH2:3].OP(O)(O)=O", "numbered_atoms": "1 is the centre, 2 leaves it, and 3 or an atom like it attacks. Protons on N, O, S and halogens are free to move, so the names are of the starting forms.", "total_charge": 0, "method": {"search": "A learned potential (OrbMol-v2), with a correction for the solvent that we fitted to DFT, searched at random for the complexes, intermediates and saddles, with protons passing directly or by way of the other molecules. It kept only paths on which the named etchant breaks the named bond, though a water may bind the centre too, and which leave the cluster's other bonds whole. So an attack by another of the molecules, on another bond or on a capping group may be faster. Most of that search ran on a quicker network that we taught to copy the potential, which then refined the lowest. All structures are closed shells, so no path by way of radicals, or of the solid's own electrons and holes, was searched.", "structures_and_vibrations": "B3LYP-D4 in PySCF, in a C-PCM continuum of water with SMD's radii (but at least 2 Å for metals), then converged the lowest candidates, followed each saddle downhill to both its ends by relaxations in short steps, and gave the vibrations, by differences of its forces. Its basis is def2-SVP on H to F, and def2-TZVP on heavier atoms without the main groups' f functions, with diffuse functions on N, chalcogens and halogens. Every structure, vibration and energy here is from DFT or beyond. ", "energies": "Final energies are single points by PySCF, in the def2-TZVPD basis with density fitting, in SMD's continuum of water at 25 °C, with SMD18's radii for Br and I and at least 2 Å for each metal. Elements past Kr have def2's scalar-relativistic core potentials, and there is no other relativity, no spin–orbit coupling and no counterpoise correction. The second continuum is C-PCM, with 1.2 times the van der Waals radii (1.32 Å for H, and at least 2.4 Å for metals) and no surface tensions. The values in a vacuum are on the same structures. There most ions with two or more negative charges don't bind their last electrons, which only the basis holds in. CCSD(T) is a composite estimate of its basis limit in a vacuum, with ωB97M-V's solvation energy added: Hartree–Fock in quadruple zeta, MP2's correlation extrapolated from triple and quadruple zeta (both by PySCF), and Psi4's DLPNO-CCSD(T) less its local MP2 in triple zeta, with its normal cut-offs, but for a tight one on pairs and looser ones on triples. The bases are jun-cc-pV(n+d)Z for H, B to F and Al to Cl, cc-pwCVnZ for the d block, and aug-cc-pwCVnZ less its highest diffuse shell for the heavier p block, with core potentials from Cu on. The d block's outer cores and the heavier p block's d shells are correlated, and other cores are frozen. On 14 small reactions of ours, the local approximation was 0.014 eV (0.6% of their mean size) from canonical CCSD(T) on average, and at most 0.04 eV (3%), and bound every complex a little too weakly.", "charges_and_bond_orders": "Charges, Wiberg's bond orders (both in intrinsic atomic orbitals) and frontier levels are ωB97M-V's in SMD. Atoms are numbered by their lines in that point's own structure, and angles are in degrees.", "free_energies": "A free energy adds to each method's energy the zero-point and thermal terms of a rigid rotor and harmonic oscillator, with Grimme's free-rotor entropy for soft modes, at 1 mol/L. Each state is the lowest arrangement that was found for it, with no symmetry number or entropy of conformers, so values are for one bond. Changes of conformer and of hydrogen bonds, the moves of protons away from an intermediate's centre or within the reactants' and products' complexes, and a metal's uptake of water are all taken to be fast.", "barriers_and_rates": "The barrier is the largest rise in free energy along the path, from the separate reactants, their complex, or any intermediate that is reached before that rise's top. B3LYP-D4, with estimated thermal terms, judges which minima off the path are so reached. But where such a minimum seemed deep enough to raise the barrier, and its way in lay within about 30 kJ/mol of that top, ωB97M-V at 25 °C settles it for all methods. Every method's barrier is along the path that is lowest by ωB97M-V, which needn't be its own lowest. Rates are Eyring's, with no tunnelling or recrossing. The continuum is that of pure water at 25 °C at every temperature, which is a rough stand-in for a hot or concentrated bath, and its own entropy is counted in the energy. Bringing molecules together costs a gas's entropy here, so a barrier from the separate reactants probably grows too fast with temperature, by roughly 15 kJ/mol in 100 K, and these rates give no reliable activation energy."}, "known_errors": "These calculations missed their check against measurements, in every method. On 31 measured rates of molecules in water, ωB97M-V's barriers are 13 kJ/mol (17%) off on average, which is over a hundredfold in rate. It orders 49 of 53 clearly different pairs of molecules' rates rightly, but its differences are about as far off as the measured ones are large. Against 19 etch rates of Si, Ge and their compounds, each taken as one site's barrier, it's 27 kJ/mol (30%) off, and orders only 16 of 21 clear pairs rightly, so it doesn't predict selectivities. Its 22 activation energies are 30 kJ/mol (51%) too low on average. No molecule tested an oxidation, fluoride's attack on Si, or any bond of Si or Ge but Si–O, and nothing tested HfO₂, ZrO₂, a low-k film or any III–V compound but AlN. For Si–N bonds, ωB97M-V's barriers are 38 kJ/mol (40%) too low on average against six etch rates of silicon nitride, and they wrongly make it faster than silica in dilute HF. Water's own path also runs in such a bath, so a barrier above water's doesn't mean that this etchant slows the step. In our own tests, three new searches in place of the one, with an earlier and less thorough way of following them up, moved 102 barriers by 4 kJ/mol (6%) on average, 13 of them by over 10, and by at most 26. Converging and vibrating the structures again in a triple-zeta basis on every atom moved 21 smaller cases' barriers by 1.2 kJ/mol (1.4%) on average, and by at most 4. The forces leave out the grid's response. Adding it, on a finer grid, moved 34 structures' free energies by 0.3 kJ/mol on average (0.4% of a typical barrier), and by at most 3.", "separate_reactants": {"about": "The zero of every level is the cluster alone at 1 mol/L, and the etchant together with its waters at 1 mol/L, each in the continuum.", "cluster": {"centre": "Si2", "centre's_charge": 1.91, "centre's_neighbours": [{"atoms": "Si2–N5", "group": "NH(Si), which leaves", "length_ang": 1.702, "bond_order": 0.78, "charge": -1.22, "hydrogen_bonds_accepted": 0}, {"atoms": "Si2–O1", "group": "OH", "length_ang": 1.643, "bond_order": 0.74, "charge": -0.91, "hydrogen_bonds_accepted": 0, "angle_from_the_leaving_atom": 114}, {"atoms": "Si2–O3", "group": "OH", "length_ang": 1.643, "bond_order": 0.74, "charge": -0.91, "hydrogen_bonds_accepted": 0, "angle_from_the_leaving_atom": 103}, {"atoms": "Si2–O4", "group": "OH", "length_ang": 1.643, "bond_order": 0.74, "charge": -0.91, "hydrogen_bonds_accepted": 0, "angle_from_the_leaving_atom": 115}], "highest_filled_eV": -9.897, "lowest_empty_eV": 0.642}, "etchant_with_its_waters": {"molecules": "H₃PO₄ + 4 H₂O", "highest_filled_eV": -11.133}}, "mechanism": "associative: the centre takes a new group, and the bond breaks afterwards", "lowest_path_found": [{"point": "the reactants' complex", "molecules": "Si₂H₇NO₃ + H₃PO₄ + 4 H₂O", "free_energy_at_25_C_kJ_per_mol": {"ωB97M-V": 19.1, "PBE0-D3(BJ)": 12.5, "r²SCAN-D4": 11.3, "LC-ωPBE-D3(BJ)": 22.0, "ωB97M-V in C-PCM": 24.0}, "energy_without_thermal_terms_by_ωB97M-V_kJ_per_mol": -53.4, "centre": "Si2", "centre's_charge": 1.89, "centre's_neighbours": [{"atoms": "Si2–N5", "group": "NH(Si), which leaves", "length_ang": 1.702, "bond_order": 0.8, "charge": -1.2, "hydrogen_bonds_accepted": 0}, {"atoms": "Si2–O1", "group": "OH", "length_ang": 1.645, "bond_order": 0.72, "charge": -0.91, "hydrogen_bonds_accepted": 1, "angle_from_the_leaving_atom": 107}, {"atoms": "Si2–O3", "group": "OH", "length_ang": 1.656, "bond_order": 0.7, "charge": -0.88, "hydrogen_bonds_accepted": 1, "angle_from_the_leaving_atom": 112}, {"atoms": "Si2–O4", "group": "OH", "length_ang": 1.63, "bond_order": 0.78, "charge": -0.93, "hydrogen_bonds_accepted": 0, "angle_from_the_leaving_atom": 111}]}, {"point": "saddle 1", "what": "Between the two ends of its descents, Si2–O14 forms.", "unstable_mode_per_cm": "145i", "that_mode_mostly_changes": ["Si2–O14"], "free_energy_at_25_C_kJ_per_mol": {"ωB97M-V": 40.7, "PBE0-D3(BJ)": 40.6, "r²SCAN-D4": 35.1, "LC-ωPBE-D3(BJ)": 41.6, "ωB97M-V in C-PCM": 44.1}, "energy_without_thermal_terms_by_ωB97M-V_kJ_per_mol": -36.1, "centre": "Si2", "centre's_charge": 1.87, "centre's_neighbours": [{"atoms": "Si2–N5", "group": "NH₂(Si), which leaves", "length_ang": 1.876, "bond_order": 0.5, "charge": -0.95, "hydrogen_bonds_accepted": 0}, {"atoms": "Si2–O1", "group": "OH", "length_ang": 1.638, "bond_order": 0.76, "charge": -0.9, "hydrogen_bonds_accepted": 0, "angle_from_the_leaving_atom": 94}, {"atoms": "Si2–O3", "group": "OH", "length_ang": 1.634, "bond_order": 0.75, "charge": -0.89, "hydrogen_bonds_accepted": 1, "angle_from_the_leaving_atom": 94}, {"atoms": "Si2–O4", "group": "OH", "length_ang": 1.617, "bond_order": 0.8, "charge": -0.94, "hydrogen_bonds_accepted": 0, "angle_from_the_leaving_atom": 98}, {"atoms": "Si2–O14", "group": "OH₂", "length_ang": 2.309, "bond_order": 0.22, "charge": -0.74, "hydrogen_bonds_accepted": 0, "angle_from_the_leaving_atom": 176}]}, {"point": "intermediate 1", "what": "an adduct", "molecules": "Si₂H₁₀NO₄⁺ + H₂PO₄⁻ + 3 H₂O", "free_energy_at_25_C_kJ_per_mol": {"ωB97M-V": 28.7, "PBE0-D3(BJ)": 26.4, "r²SCAN-D4": 21.5, "LC-ωPBE-D3(BJ)": 25.9, "ωB97M-V in C-PCM": 29.3}, "energy_without_thermal_terms_by_ωB97M-V_kJ_per_mol": -53.3, "centre": "Si2", "centre's_charge": 1.86, "centre's_neighbours": [{"atoms": "Si2–N5", "group": "NH₂(Si), which leaves", "length_ang": 1.956, "bond_order": 0.44, "charge": -0.93, "hydrogen_bonds_accepted": 0}, {"atoms": "Si2–O1", "group": "OH", "length_ang": 1.657, "bond_order": 0.73, "charge": -0.91, "hydrogen_bonds_accepted": 0, "angle_from_the_leaving_atom": 87}, {"atoms": "Si2–O3", "group": "OH", "length_ang": 1.656, "bond_order": 0.71, "charge": -0.9, "hydrogen_bonds_accepted": 1, "angle_from_the_leaving_atom": 88}, {"atoms": "Si2–O4", "group": "OH", "length_ang": 1.653, "bond_order": 0.74, "charge": -0.93, "hydrogen_bonds_accepted": 0, "angle_from_the_leaving_atom": 89}, {"atoms": "Si2–O14", "group": "OH₂", "length_ang": 1.87, "bond_order": 0.44, "charge": -0.72, "hydrogen_bonds_accepted": 0, "angle_from_the_leaving_atom": 177}]}, {"point": "saddle 2", "what": "Between the two ends of its descents, H31 moves from O14 to O11.", "unstable_mode_per_cm": "446i", "that_mode_mostly_changes": ["O14–H31", "O11–H31"], "free_energy_at_25_C_kJ_per_mol": {"ωB97M-V": 22.8, "PBE0-D3(BJ)": 19.2, "r²SCAN-D4": 12.4, "LC-ωPBE-D3(BJ)": 18.8, "ωB97M-V in C-PCM": 20.8}, "energy_without_thermal_terms_by_ωB97M-V_kJ_per_mol": -47.1, "note": "By ωB97M-V, with the thermal terms, it lies under a neighbouring minimum, and so is no barrier from that side.", "centre": "Si2", "centre's_charge": 1.85, "centre's_neighbours": [{"atoms": "Si2–N5", "group": "NH₂(Si), which leaves", "length_ang": 2.002, "bond_order": 0.4, "charge": -0.94, "hydrogen_bonds_accepted": 0}, {"atoms": "Si2–O1", "group": "OH", "length_ang": 1.667, "bond_order": 0.71, "charge": -0.92, "hydrogen_bonds_accepted": 0, "angle_from_the_leaving_atom": 86}, {"atoms": "Si2–O3", "group": "OH", "length_ang": 1.67, "bond_order": 0.68, "charge": -0.89, "hydrogen_bonds_accepted": 1, "angle_from_the_leaving_atom": 85}, {"atoms": "Si2–O4", "group": "OH", "length_ang": 1.667, "bond_order": 0.71, "charge": -0.92, "hydrogen_bonds_accepted": 0, "angle_from_the_leaving_atom": 86}, {"atoms": "Si2–O14", "group": "OH", "length_ang": 1.772, "bond_order": 0.55, "charge": -0.82, "hydrogen_bonds_accepted": 1, "angle_from_the_leaving_atom": 178}], "other_changing_bonds": [{"atoms": "O11–H31", "length_ang": 1.142, "bond_order": 0.49}, {"atoms": "O14–H31", "length_ang": 1.278, "bond_order": 0.35}]}, {"point": "intermediate 2", "what": "an adduct", "molecules": "Si₂H₉NO₄ + H₃PO₄ + 3 H₂O", "free_energy_at_25_C_kJ_per_mol": {"ωB97M-V": 25.1, "PBE0-D3(BJ)": 23.2, "r²SCAN-D4": 18.9, "LC-ωPBE-D3(BJ)": 22.8, "ωB97M-V in C-PCM": 27.3}, "energy_without_thermal_terms_by_ωB97M-V_kJ_per_mol": -57.8, "centre": "Si2", "centre's_charge": 1.85, "centre's_neighbours": [{"atoms": "Si2–N5", "group": "NH₂(Si), which leaves", "length_ang": 2.004, "bond_order": 0.4, "charge": -0.93, "hydrogen_bonds_accepted": 0}, {"atoms": "Si2–O1", "group": "OH", "length_ang": 1.686, "bond_order": 0.67, "charge": -0.89, "hydrogen_bonds_accepted": 1, "angle_from_the_leaving_atom": 85}, {"atoms": "Si2–O3", "group": "OH", "length_ang": 1.738, "bond_order": 0.61, "charge": -0.9, "hydrogen_bonds_accepted": 1, "angle_from_the_leaving_atom": 178}, {"atoms": "Si2–O4", "group": "OH", "length_ang": 1.67, "bond_order": 0.71, "charge": -0.9, "hydrogen_bonds_accepted": 0, "angle_from_the_leaving_atom": 84}, {"atoms": "Si2–O13", "group": "OH", "length_ang": 1.68, "bond_order": 0.66, "charge": -0.86, "hydrogen_bonds_accepted": 1, "angle_from_the_leaving_atom": 86}]}, {"point": "saddle 3", "what": "Between the two ends of its descents, Si2–N5 breaks.", "unstable_mode_per_cm": "73i", "that_mode_mostly_changes": ["Si2–N5"], "free_energy_at_25_C_kJ_per_mol": {"ωB97M-V": 30.3, "PBE0-D3(BJ)": 32.2, "r²SCAN-D4": 26.1, "LC-ωPBE-D3(BJ)": 33.8, "ωB97M-V in C-PCM": 32.9}, "energy_without_thermal_terms_by_ωB97M-V_kJ_per_mol": -39.7, "centre": "Si2", "centre's_charge": 1.92, "centre's_neighbours": [{"atoms": "Si2–N5", "group": "NH₂(Si), which leaves", "length_ang": 2.608, "bond_order": 0.14, "charge": -0.99, "hydrogen_bonds_accepted": 0}, {"atoms": "Si2–O1", "group": "OH", "length_ang": 1.656, "bond_order": 0.7, "charge": -0.88, "hydrogen_bonds_accepted": 1, "angle_from_the_leaving_atom": 76}, {"atoms": "Si2–O3", "group": "OH", "length_ang": 1.668, "bond_order": 0.71, "charge": -0.93, "hydrogen_bonds_accepted": 0, "angle_from_the_leaving_atom": 176}, {"atoms": "Si2–O4", "group": "OH", "length_ang": 1.646, "bond_order": 0.74, "charge": -0.9, "hydrogen_bonds_accepted": 0, "angle_from_the_leaving_atom": 76}, {"atoms": "Si2–O13", "group": "OH", "length_ang": 1.648, "bond_order": 0.71, "charge": -0.87, "hydrogen_bonds_accepted": 1, "angle_from_the_leaving_atom": 79}]}, {"point": "the products' complex", "molecules": "SiH₄O₄ + H₂PO₄⁻ + SiH₆N⁺ + 3 H₂O", "free_energy_at_25_C_kJ_per_mol": {"ωB97M-V": -18.4, "PBE0-D3(BJ)": -26.2, "r²SCAN-D4": -27.5, "LC-ωPBE-D3(BJ)": -19.2, "ωB97M-V in C-PCM": -13.6}, "energy_without_thermal_terms_by_ωB97M-V_kJ_per_mol": -90.0, "centre": "Si2", "centre's_charge": 1.95, "centre's_neighbours": [{"atoms": "Si2–N5", "group": "NH₃(Si), which leaves", "length_ang": 3.825, "bond_order": 0, "charge": -0.8, "hydrogen_bonds_accepted": 0}, {"atoms": "Si2–O1", "group": "OH", "length_ang": 1.616, "bond_order": 0.8, "charge": -0.94, "hydrogen_bonds_accepted": 0}, {"atoms": "Si2–O3", "group": "OH", "length_ang": 1.65, "bond_order": 0.71, "charge": -0.9, "hydrogen_bonds_accepted": 1}, {"atoms": "Si2–O4", "group": "OH", "length_ang": 1.638, "bond_order": 0.75, "charge": -0.91, "hydrogen_bonds_accepted": 0}, {"atoms": "Si2–O14", "group": "OH", "length_ang": 1.639, "bond_order": 0.73, "charge": -0.91, "hydrogen_bonds_accepted": 1}]}], "barrier": {"at_25_C_kJ_per_mol": {"ωB97M-V": 40.7, "PBE0-D3(BJ)": 40.6, "r²SCAN-D4": 35.1, "LC-ωPBE-D3(BJ)": 41.6, "ωB97M-V in C-PCM": 44.1}, "range_over_the_methods_kJ_per_mol": 9.0, "that_range_as_percent_of_ωB97M-V's_barrier": 22, "by_ωB97M-V_it_runs": "from the separate reactants to saddle 1", "its_parts_by_ωB97M-V_kJ_per_mol": {"energy_in_a_vacuum": -63.5, "the_continuum": 27.4, "zero_point_energy": 17.3, "thermal_enthalpy": -3.8, "minus_T_times_entropy": 63.3}, "the_same_rise_by_the_structures'_B3LYP-D4_kJ_per_mol": 37.7}, "rates": [{"celsius": 25, "barrier_by_ωB97M-V_kJ_per_mol": 40.7, "log10_of_the_rate_per_second_with_1_mol_per_L_of_etchant": {"ωB97M-V": 5.7, "PBE0-D3(BJ)": 5.7, "r²SCAN-D4": 6.6, "LC-ωPBE-D3(BJ)": 5.5, "ωB97M-V in C-PCM": 5.1}, "log10_of_the_dilute_rate_constant_from_the_separate_reactants_by_ωB97M-V_L_per_mol_s": 5.7}, {"celsius": 80, "barrier_by_ωB97M-V_kJ_per_mol": 52.5, "log10_of_the_rate_per_second_with_1_mol_per_L_of_etchant": {"ωB97M-V": 5.1, "PBE0-D3(BJ)": 5.1, "r²SCAN-D4": 5.9, "LC-ωPBE-D3(BJ)": 5.0, "ωB97M-V in C-PCM": 4.6}}, {"celsius": 160, "barrier_by_ωB97M-V_kJ_per_mol": 69.9, "log10_of_the_rate_per_second_with_1_mol_per_L_of_etchant": {"ωB97M-V": 4.5, "PBE0-D3(BJ)": 4.5, "r²SCAN-D4": 5.2, "LC-ωPBE-D3(BJ)": 4.4, "ωB97M-V in C-PCM": 4.1}}], "net_reaction": {"about": "That bond's reaction with the neutral reagent, between separate molecules in the continuum with no explicit water, each at 1 mol/L but for water, which is pure. Against eight measured equilibria, ωB97M-V's net reactions are 28 kJ/mol (109%) too favourable for the four in which HF replaces a borate's OH, and 6 (47%) off on average for the rest.", "smiles": "O + O[Si](O)(O)N[SiH3] >> N[SiH3] + O[Si](O)(O)O", "free_energy_at_25_C_kJ_per_mol": {"ωB97M-V": -37.4, "PBE0-D3(BJ)": -35.2, "r²SCAN-D4": -40.4, "LC-ωPBE-D3(BJ)": -33.6, "CCSD(T)": -36.3, "ωB97M-V in C-PCM": -41.5}, "energy_without_thermal_terms_by_ωB97M-V_kJ_per_mol": -22.4}, "other_saddles_or_held_points": {"about": "These are the structures' own B3LYP-D4 energies, with no thermal terms, above the reactants' complex. None is on the paths above.", "list": [{"between": ["the products' complex", "intermediate 1"], "is_a_saddle": true, "energy_kJ_per_mol": 46.8, "changing_bonds_ang": ["Si–N 2.73", "O–H 1.39", "O–H 1.08"]}, {"between": ["the reactants' complex", "intermediate 2"], "is_a_saddle": true, "energy_kJ_per_mol": 47.5, "changing_bonds_ang": ["Si–O 2.21", "O–H 1.59"]}]}, "starts_in_the_search": 10821, "series": ["Si–NHSiH₃, with NH₂ or OH on the centre, in which what changes is the number of OH groups on the centre", "Si–NHSiH₃, with OH or F on the centre, in which what changes is the number of F groups on the centre", "Si(OH)–NHSiH₃, with OH or NHSiH₃ on the centre, in which what changes is the number of NHSiH₃ groups on the centre", "Si(OH)₃ bound to N, in which what changes is the group that leaves", "Si(OH)₃ bound to SiH₃ through a bridge, in which what changes is the bridge", "Si(OH)₃–NHSiH₃ with each etchant"], "structures_ang": {"the separate cluster": ["O 0.000 -0.064 -2.437", "Si -0.489 0.270 -0.905", "O 0.130 1.678 -0.326", "O -2.114 0.338 -1.137", "N 0.019 -0.865 0.258", "Si 0.918 -0.615 1.723", "H 0.947 -0.204 -2.588", "H -0.049 2.507 -0.793", "H -2.675 0.465 -0.358", "H -0.240 -1.836 0.075", "H 2.266 -0.049 1.460", "H 1.068 -1.937 2.377", "H 0.219 0.311 2.650"], "the reactants' complex": ["O -0.902 1.371 0.195", "Si -0.919 0.613 -1.265", "O 0.261 -0.547 -1.336", "O -2.331 -0.181 -1.442", "N -0.724 1.807 -2.462", "Si -0.623 3.530 -2.265", "O -2.579 -2.278 0.322", "O 1.142 -3.713 2.314", "P 1.171 -2.482 1.499", "O 2.629 -2.166 1.000", "O 0.719 -1.171 2.245", "O 0.236 -2.638 0.231", "O 1.500 1.406 1.440", "O -1.720 -0.441 2.207", "O 2.758 0.015 -0.496", "H -0.028 1.514 0.642", "H 1.206 -0.276 -1.206", "H -2.495 -0.967 -0.865", "H -0.667 1.480 -3.428", "H -0.402 4.116 -3.608", "H -1.867 4.101 -1.685", "H 0.499 3.915 -1.372", "H -3.249 -2.977 0.276", "H -1.709 -2.724 0.304", "H 0.226 -1.848 -0.401", "H 2.739 -1.350 0.421", "H -0.293 -0.944 2.259", "H 1.776 2.065 2.095", "H 1.359 0.567 1.929", "H -1.604 0.306 1.580", "H -2.200 -1.118 1.678", "H 3.563 0.297 -0.957", "H 2.525 0.720 0.155"], "saddle 1": ["O 0.734 -2.977 -0.923", "Si 0.196 -1.448 -0.688", "O 1.149 -0.335 0.034", "O -1.399 -1.194 -0.776", "N 0.652 -0.888 -2.419", "Si 2.398 -0.507 -2.761", "O 1.523 0.044 2.622", "O -1.340 2.199 1.976", "P -2.068 0.798 2.197", "O -3.193 1.181 3.273", "O -2.684 0.322 0.910", "O -1.156 -0.176 2.901", "O -0.692 1.605 -2.751", "O -0.246 -2.235 1.437", "O 0.207 2.247 -0.190", "H 0.564 -3.627 -0.226", "H 1.309 -0.281 1.022", "H 0.093 -0.021 -2.617", "H 0.305 -1.584 -3.093", "H 2.571 -0.621 -4.224", "H 2.630 0.873 -2.300", "H 3.231 -1.490 -2.046", "H 0.561 0.076 2.857", "H 1.848 0.949 2.744", "H -0.758 2.239 1.160", "H -3.893 1.762 2.931", "H -1.885 -0.634 -0.096", "H -1.656 1.507 -2.739", "H -0.461 1.958 -1.861", "H -0.655 -1.529 2.009", "H 0.541 -2.521 1.930", "H 0.899 2.925 -0.159", "H 0.676 1.380 -0.135"], "intermediate 1": ["O 1.002 -2.747 -0.863", "Si 0.047 -1.414 -0.618", "O 0.677 0.103 -0.830", "O -1.573 -1.536 -0.317", "N -0.335 -1.450 -2.536", "Si 0.937 -0.779 -3.637", "O 2.712 -0.655 2.128", "O -2.696 1.611 1.019", "P -1.864 1.131 2.287", "O -2.924 1.339 3.473", "O -1.634 -0.364 2.236", "O -0.652 1.995 2.487", "O 1.627 1.624 1.182", "O 0.418 -1.467 1.214", "O -1.338 1.972 -1.206", "H 1.390 -3.149 -0.072", "H 1.079 0.607 -0.075", "H -1.213 -0.935 -2.684", "H -0.559 -2.419 -2.797", "H 0.727 0.678 -3.719", "H 2.262 -1.133 -3.098", "H 0.730 -1.409 -4.959", "H 3.475 -0.954 1.609", "H 2.537 0.273 1.833", "H -2.153 1.767 0.183", "H -3.128 2.270 3.663", "H -1.861 -1.248 0.575", "H 0.785 1.809 1.689", "H 1.996 2.483 0.931", "H 1.337 -1.216 1.561", "H -0.291 -0.992 1.768", "H -0.940 2.855 -1.263", "H -0.576 1.348 -1.163"], "saddle 2": ["O 1.139 -2.617 -1.041", "Si 0.075 -1.363 -0.767", "O 0.657 0.202 -0.814", "O -1.574 -1.599 -0.836", "N -0.019 -1.206 -2.761", "Si 1.364 -0.376 -3.567", "O 2.489 -1.012 2.162", "O -2.695 1.298 0.915", "P -1.905 1.054 2.257", "O -3.024 1.199 3.383", "O -1.541 -0.434 2.392", "O -0.777 2.019 2.422", "O 1.625 1.447 1.401", "O 0.105 -1.528 0.997", "O -1.332 2.038 -1.160", "H 1.438 -3.083 -0.246", "H 1.034 0.602 0.010", "H -0.890 -0.709 -2.985", "H -0.155 -2.149 -3.143", "H 1.086 1.072 -3.568", "H 2.613 -0.712 -2.863", "H 1.420 -0.881 -4.959", "H 2.487 -1.140 3.123", "H 2.320 -0.049 2.025", "H -2.145 1.624 0.121", "H -3.395 2.094 3.467", "H -2.011 -1.777 0.009", "H 0.764 1.716 1.821", "H 2.123 2.263 1.243", "H 0.987 -1.432 1.444", "H -0.750 -0.918 1.724", "H -0.960 2.929 -1.077", "H -0.556 1.425 -1.130"], "intermediate 2": ["O -2.273 -0.528 0.222", "Si -1.486 0.949 0.023", "O -2.012 1.226 -1.610", "O -2.169 2.322 0.685", "N -0.799 0.637 1.880", "Si -0.036 2.031 2.733", "O -0.425 -2.610 0.088", "O 3.839 -1.226 1.912", "P 2.666 -1.097 1.022", "O 2.923 -1.821 -0.356", "O 1.358 -1.707 1.645", "O 2.367 0.422 0.720", "O 0.128 0.929 -0.445", "O 1.009 -1.906 -2.165", "O -0.056 0.374 -3.219", "H -2.835 -0.774 -0.528", "H -2.966 1.262 -1.770", "H -2.587 2.918 0.046", "H -0.158 -0.169 1.868", "H -1.101 2.741 3.467", "H 0.958 1.479 3.680", "H 0.627 2.902 1.747", "H 0.642 -2.102 1.003", "H -0.026 -2.441 -0.798", "H -1.605 0.314 2.427", "H 2.195 -1.792 -1.054", "H -1.144 -1.942 0.169", "H 0.284 0.891 -1.410", "H 1.491 0.616 0.246", "H 1.186 -2.540 -2.878", "H 0.670 -1.086 -2.602", "H 0.259 1.019 -3.870", "H -0.923 0.707 -2.876"], "saddle 3": ["O -2.393 -0.558 0.286", "Si -1.795 0.913 -0.184", "O -2.552 1.056 -1.664", "O -2.290 2.226 0.677", "N -0.752 0.557 2.180", "Si 0.024 1.974 2.844", "O -0.492 -2.580 0.082", "O 3.766 -0.979 1.841", "P 2.577 -1.023 0.964", "O 2.921 -1.717 -0.410", "O 1.385 -1.812 1.615", "O 2.068 0.437 0.654", "O -0.186 0.894 -0.542", "O 0.993 -1.983 -2.173", "O 0.496 0.534 -3.124", "H -3.149 -0.870 -0.238", "H -2.403 1.863 -2.177", "H -2.924 2.799 0.219", "H -0.158 -0.271 2.101", "H -1.000 2.748 3.585", "H 1.125 1.620 3.780", "H 0.598 2.822 1.775", "H 0.620 -2.132 0.993", "H -0.098 -2.420 -0.807", "H -1.597 0.280 2.681", "H 2.184 -1.808 -1.095", "H -1.204 -1.906 0.173", "H 0.030 0.826 -1.508", "H 1.171 0.553 0.201", "H 1.168 -2.627 -2.877", "H 0.811 -1.122 -2.620", "H 1.262 1.035 -3.449", "H -0.203 0.670 -3.783"], "the products' complex": ["O 1.687 1.742 -0.470", "Si 2.131 0.461 -1.351", "O 2.383 -0.815 -0.336", "O 3.514 0.936 -2.089", "N 0.661 -0.705 1.983", "Si 1.281 -0.618 3.685", "O -1.204 -1.373 -1.511", "O -2.175 1.067 -0.959", "P -1.987 1.566 0.559", "O -0.513 1.512 0.920", "O -2.681 2.876 0.694", "O -2.765 0.482 1.443", "O -0.632 1.958 -3.144", "O 0.993 -0.023 -2.427", "O -1.704 -1.974 1.104", "H 0.816 1.705 0.024", "H 2.484 -1.707 -0.704", "H 3.926 0.344 -2.735", "H 0.201 0.196 1.663", "H 1.882 -1.931 3.989", "H 0.108 -0.328 4.531", "H 2.274 0.472 3.704", "H -1.642 -1.835 -2.242", "H -2.233 -2.772 1.253", "H -1.862 0.134 -1.143", "H -1.268 1.805 -2.412", "H 0.428 0.700 -2.827", "H -1.150 1.861 -3.957", "H 1.397 -0.892 1.272", "H -0.080 -1.421 1.839", "H -0.341 -1.049 -1.866", "H -2.405 -0.446 1.378", "H -1.524 -1.930 0.134"]}, "run_times": ["search by a learned potential (OrbMol-v2) plus a model of solvation (33 atoms): 968 s on 32 vCPUs (AMD EPYC).", "convergence of saddles, with the descents to their ends, by B3LYP-D4 in C-PCM water, in PySCF, 5 runs (33 atoms): 480 to 1,562 s each on 16 vCPUs (AMD EPYC).", "relaxation of the lowest candidates by B3LYP-D4 in C-PCM water, in PySCF, 4 runs (33 atoms): 601 to 854 s each on 16 vCPUs (AMD EPYC).", "vibrations by B3LYP-D4 in C-PCM water, in PySCF, 7 runs (33 atoms): 945 to 1,476 s each on 32 vCPUs (AMD EPYC, Intel Xeon).", "search by a learned potential (OrbMol-v2) plus a model of solvation, 2 runs (13 to 20 atoms): 157 to 636 s each on 16 vCPUs (AMD EPYC, Intel Xeon).", "relaxation of the lowest candidates by B3LYP-D4 in C-PCM water, in PySCF, 4 runs (3 to 13 atoms): 17 to 172 s each on 4 vCPUs (AMD EPYC).", "vibrations by B3LYP-D4 in C-PCM water, in PySCF, 4 runs (3 to 13 atoms): 7 to 272 s each on 4 vCPUs (AMD EPYC).", "relaxation of the lowest candidates by B3LYP-D4 in C-PCM water, in PySCF (20 atoms): 182 s on 8 vCPUs (AMD EPYC).", "vibrations by B3LYP-D4 in C-PCM water, in PySCF (20 atoms): 343 s on 16 vCPUs (AMD EPYC).", "search by a learned potential (OrbMol-v2) plus a model of solvation, 3 runs (3 to 9 atoms): 10 to 208 s each on 4 vCPUs (AMD EPYC).", "def2-TZVPD single points in PySCF, in four functionals in SMD water, and in ωB97M-V also in C-PCM and a vacuum, 7 runs (33 atoms): 962 to 1,520 s each on 8 vCPUs (AMD EPYC, Intel Xeon).", "def2-TZVPD single points in PySCF, in four functionals in SMD water, and in ωB97M-V also in C-PCM and a vacuum, 5 runs (3 to 20 atoms): 18 to 464 s each on 4 vCPUs (AMD EPYC, Intel Xeon)."]}